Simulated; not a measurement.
{"formula": "CuScS2", "space_group": "P3m1", "property": "point defect", "of": {"defect": "S vacancy", "site": ["S", "1c", "2/3", "1/3", 0.1401]}, "method": {"name": "HSE06 supercell at one k-point, with the atoms held where r²SCAN left them after a search in PBEsol, and corrected for its size", "program": "VASP 6.6.1, with our DFT code for the band gap and the permittivities, and pydefect 0.10.1 for the correction", "known_error": "Seven anion vacancies' levels were 0.5 eV from measured ones on average."}, "notes": ["The remaining notes are on the crystal's structure and ground state.", "r²SCAN puts Cu's and Ag's filled d levels too high, so such a compound's gap is typically 0.6 to 1.1 eV too narrow, and can close."], "caution": "Some of these results are doubtful; see the notes after them.", "values": {"host_band_gap_eV": 1.89, "stable_charges": [2, 0], "further_charges_may_be_stable": true, "transition_levels": [{"charges": "+2/0", "above_valence_band_eV": 0.65, "below_conduction_band_eV": 1.24}]}, "structure": {"cell": {"a": 3.735, "c": 5.997}, "sites": [["Cu", "1a", 0, 0, 0], ["Sc", "1b", "1/3", "2/3", 0.3989], ["S", "1a", 0, 0, 0.6232], ["S", "1c", "2/3", "1/3", 0.1401]], "relaxed_in": "r²SCAN", "starting_structure": "a measured one from the Crystallography Open Database"}, "ground_state": {"method": "r²SCAN", "program": "our DFT code", "energy_above_hull_meV_per_atom": 0, "magnetic_order": "none"}, "notes_on_the_results": {"notes": ["Charges from +2 to 0 were calculated, in a supercell of 48 atoms whose images lie 9.6 Å apart. There, at one mean-value k-point, away from Γ, VASP relaxed seven defect structures with PBEsol, and then, with r²SCAN, the best at each charge that the defect held. A relaxation stops, often at its first step in the second functional, once it is predicted to gain under 4 meV more in the first or 8 meV in the second, and that gain is counted. One that runs out of steps may have up to 50 meV left. The size correction (after Kumagai and Oba) uses a static permittivity of 12 to 21 by axis. Of two sites it is on the one that is lowest at a charge of +2, by 0.13 eV in PBEsol. Its other charges were started only there, and on another site its levels may differ.", "VASP then ran HSE06 on three of the defect's structures and on the perfect cell, with the atoms held. Those are the states that were stable in r²SCAN or might become so, and the hybrid hasn't tested any other charge. The valence-band top is the perfect cell's highest level, moved by r²SCAN's step from its k-point to the true top, and the gap of 1.9 eV is HSE06's by our DFT code.", "As the Fermi level rises through the gap, the defect's charge goes from +2 to 0. (+2/0) lies 0.65 eV above the valence-band top and 1.24 eV below the conduction-band bottom. It takes more than one electron at once (negative U), and there the charge +1 lies 0.49 eV higher. No negative state was found to be stable in the gap.", "Counting from the valence-band top, the study from r²SCAN's energies, in the same gap, has (+2/0) at 0.66 eV.", "At a charge of +2, its 3 nearest Cu (at first 2.31 Å away) move about 0.8 Å outwards, and its 3 nearest Sc (at first 2.66 Å away) move about 0.3 Å outwards. At a charge of 0, its 3 nearest Cu (at first 2.31 Å away) move about 0.65 Å inwards, and its 3 nearest Sc (at first 2.66 Å away) move about 0.05 Å outwards.", "No run was made at a negative charge, since the search stops where PBEsol shows no level of the defect's own for more electrons, so such a state isn't ruled out."]}, "run_times": {"this_property": ["Our DFT code, r²SCAN single point (4 atoms, 144 k-points): 5 s on 4 vCPUs (AMD EPYC).", "Our DFT code, HSE06 single point with band energies (4 atoms, 243 k-points, bands at 2 k-points): 26 s on 16 vCPUs (AMD EPYC).", "Our DFT code, r²SCAN single point with band energies (4 atoms, 288 k-points, bands at 4 k-points): 6 s on 4 vCPUs (AMD EPYC).", "Our DFT code, r²SCAN DFPT Γ-point phonons, permittivity and Born charges with their ground state (4 atoms, 243 k-points, further k-points of its own for the field's response): 38 s on 4 vCPUs (AMD EPYC).", "pydefect, finite-size charge corrections, 9 runs: 2 to 3 s each on 4 vCPUs (AMD EPYC), summing to 23 s.", "Its runs, timed or not, include those on the perfect crystal, and the semilocal search for the defect's structures."]}}